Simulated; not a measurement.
{"formula": "CeZrN2Te", "space_group": "P2_1/m", "property": "spin–orbit splittings at the band edges", "method": {"name": "r²SCAN with spin–orbit coupling", "program": "dft", "known_error": "In our tests on 11 semiconductors with no atom heavier than tellurium, r²SCAN's split-off energies were typically 5% under the measured ones (in Carrier and Wei, arXiv:cond-mat/0403409), while its gaps are usually too narrow, and its spin splittings have had only one test against measurement (Sakano et al., arXiv:1205.3005)."}, "notes": ["The bands, and so the gap, were made self-consistent with spin–orbit coupling, with no atom moved.", "The crystal has an inversion, which with time reversal keeps every level twofold, so no band's spins are split.", "Coordinates of k are in the reciprocal axes of the conventional cell."], "caution": "The crystal's structure or ground state is in some doubt; see the notes after the results.", "structure": {"cell": {"a": 6.821, "b": 4.037, "c": 7.677, "beta": 108.51}, "sites": [["Ce", "2e", 0.1729, 0.25, 0.4249], ["Zr", "2e", 0.1377, 0.25, 0.9134], ["N", "2e", 0.9819, 0.25, 0.6255], ["N", "2e", 0.9894, 0.25, 0.1154], ["Te", "2e", 0.5424, 0.25, 0.2357]], "relaxed_in": "r²SCAN", "starting_structure": "a calculated one from the Alexandria database"}, "values": {"r²SCAN_gap_without_the_coupling_eV": 0.49, "r²SCAN_gap_with_the_coupling_eV": 0.43, "valence_top_at": "zone-boundary point k = (0.5, 0, −0.5)", "conduction_bottom_at": "near k = (0.04, 0.5, −0.21)", "valence_spin_splitting_meV": 0, "valence_spin_splitting_coefficient_α_eV_Å": 0, "conduction_spin_splitting_meV": 0, "conduction_spin_splitting_coefficient_α_eV_Å": 0}, "ground_state": {"method": "r²SCAN", "program": "dft", "energy_above_hull_meV_per_atom": 21, "magnetic_order": "none"}, "notes_on_the_results": {"notes": ["Without the coupling, neither edge is a threefold level that lies clear of the other bands, so no split-off energy is given.", "The remaining notes are on the crystal's structure and ground state.", "In r²SCAN, a gap as narrow as this crystal's is often half the real one, or less."]}, "run_times": {"this_property": ["r²SCAN+SOC single point with band energies (10 atoms, 80 k-points, with a search for the band edges over many further k-points): 7 s on 16 vCPUs (AMD EPYC)."]}}